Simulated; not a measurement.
{"formula": "C7H12Li2O11S", "space_group": "P-1", "property": "orbital make-up of the electronic states", "method": {"name": "r²SCAN+rVV10, with Löwdin's projections of the states", "program": "our DFT code", "known_error": "In our tests on 61 crystals, our DFT code and VASP agreed within 0.05 eV on a centre and 1 point on a share nine times in ten, but another choice of orbitals often changes a share by 10 to 60% of itself, and typically moves a centre by 0.1 eV, or by 0.3 for an early metal's d and 0.7 for a metal's p."}, "notes": ["Our DFT code projects the states on free atoms' orbitals, made orthogonal by Löwdin's method, and our own script averages over energy, so counts and shares are approximate.", "A shell's centre is the mean energy of the middle 80% of its filled states, over all its element's atoms, and its marks are the means around their 10% and 90% points. Its count includes its share of the bonds, so a formally empty shell has one too.", "What a shell has below the lowest energy that is counted, as in the 2s bands of N, O and F, is left out, so its count can be short.", "Energies are from the valence-band top, and states are counted down to −12 eV. A shell may have gaps between its marks, so its centre is a mean and needn't be a level. Weight in a distant band can pull a mark far out, and the centre too.", "The shares of the highest filled and the lowest empty state are means over any states that are degenerate with them. Those within 0.3 eV can differ, since a flatter band nearby can outweigh that state.", "The rest of the states lies in shells that aren't named, such as most elements' outer s, or in no orbital, as between the atoms. Most metals' empty p shells aren't projected on, so their neighbours' counts and shares take in part of that weight.", "The remaining notes are on the crystal's structure and ground state.", "The gap in r²SCAN+rVV10 is typically 20 to 30% too narrow, by our tests."], "structure": {"cell": {"a": 7.455, "b": 7.765, "c": 11.476, "alpha": 100.93, "beta": 92.53, "gamma": 116.62}, "sites": [["Li", "2i", 0.0277, 0.4724, 0.1964], ["Li", "2i", 0.0408, 0.9047, 0.8504], ["H", "2i", 0.0873, 0.267, -0.0122], ["H", "2i", 0.1226, 0.4275, 0.6051], ["H", "2i", 0.2249, 0.6428, 0.9965], ["H", "2i", 0.2762, 0.3861, 0.0902], ["H", "2i", 0.2601, 0.0678, 0.7019], ["H", "2i", 0.3085, 0.5583, 0.8902], ["H", "2i", 0.3583, 0.0908, 1.0111], ["H", "2i", 0.407, 0.0066, 0.89], ["H", "2i", 0.36, 0.5626, 0.4131], ["H", "2i", 0.4328, 0.3262, 0.8874], ["H", "2i", 0.4945, 0.2568, 0.3888], ["H", "2i", 0.4829, 0.419, 0.7771], ["C", "2i", 0.0316, 0.2982, 0.4087], ["C", "2i", 0.1057, 0.8169, 0.4097], ["C", "2i", 0.1131, 0.8555, 0.5351], ["C", "2i", 0.248, 0.963, 0.3599], ["C", "2i", 0.2561, 0.0385, 0.6055], ["C", "2i", 0.3892, 0.1457, 0.4307], ["C", "2i", 0.3918, 0.1847, 0.5547], ["O", "2i", 0.0086, 0.2762, 0.2968], ["O", "2i", 0.0338, 0.3554, 0.6623], ["O", "2i", 0.0434, 0.8994, 0.1548], ["O", "2i", 0.1276, 0.3028, 0.0744], ["O", "2i", 0.1761, 0.4506, 0.4789], ["O", "2i", 0.2391, 0.7231, 0.1656], ["O", "2i", 0.219, 0.6178, 0.91], ["O", "2i", 0.3275, 0.0701, 0.9245], ["O", "2i", 0.4119, 0.0762, 0.1736], ["O", "2i", 0.4715, 0.4503, 0.8627], ["O", "2i", 0.4784, 0.6373, 0.3724], ["S", "2i", 0.2368, 0.9133, 0.2032]], "relaxed_in": "r²SCAN+rVV10", "starting_structure": "a measured one from the Crystallography Open Database"}, "values": {"filled_shells": {"H 1s": {"electrons_per_atom": 0.4, "centre_eV": -7.56, "lower_mark_eV": -9.4, "upper_mark_eV": -4.6}, "C 2p": {"electrons_per_atom": 2.5, "centre_eV": -5.4, "lower_mark_eV": -9.7, "upper_mark_eV": -1.2}, "O 2p": {"electrons_per_atom": 4.9, "centre_eV": -4.6, "lower_mark_eV": -8.6, "upper_mark_eV": -2.0}, "S 3p": {"electrons_per_atom": 1.3, "centre_eV": -7.49, "lower_mark_eV": -9.5, "upper_mark_eV": -5.4}}, "shares_within_0.3_eV_of_the_valence_band_top_percent": {"C 2p": 61, "O 2p": 37, "the rest": 1}, "shares_within_0.3_eV_of_the_conduction_band_bottom_percent": {"C 2p": 80, "O 2p": 14, "S 3p": 1, "the rest": 5}, "shares_of_the_highest_filled_state_percent": {"C 2p": 61, "O 2p": 37, "the rest": 1}, "shares_of_the_lowest_empty_state_percent": {"C 2p": 81, "O 2p": 13, "S 3p": 1, "the rest": 6}}, "ground_state": {"method": "r²SCAN+rVV10", "program": "our DFT code", "energy_above_hull_meV_per_atom": 97, "magnetic_order": "none"}, "notes_on_the_results": {"notes": ["The remaining notes are on the crystal's structure and ground state.", "Its volume ends 6% smaller than in the measured structure from which it began. The calculation leaves out thermal and zero-point expansion."]}, "run_times": {"this_property": ["Our DFT code, r²SCAN+rVV10 single point with density of states (66 atoms, 48 k-points, 405-point k-mesh for the density of states): 2.6 min on 16 vCPUs (AMD EPYC)."]}}